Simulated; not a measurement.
{"formula": "Ag2SiS3", "space_group": "Cc", "property": "surface energy and band edges", "of": {"face": "(1 1 -1)", "terminations": ["half a plane of S, with Ag at 0.22 Å beneath it as cut", "half a plane of S, with Si at 1.17 Å beneath it as cut"]}, "method": {"name": "r²SCAN on a slab", "program": "dft"}, "notes": ["The cut leaves half of one plane on each side, and a face that ends in a whole plane can have very different values.", "The cut breaks 9.3 Ag–S (2.53 to 2.62 Å) and 1.9 Si–S (2.23 Å) bonds per nm², for the two new faces together.", "The slab's two sides differ, so its energy and stress are their means, and any pair of numbers is in the order of the terminations.", "The slab is bare and stoichiometric. A learned potential (PET-OMat) chose its cut.", "The remaining notes are on the crystal's structure and ground state.", "r²SCAN puts Cu's and Ag's filled d levels too high, so such a compound's gap is typically 0.6 to 1.1 eV too narrow, and can close."], "caution": "Some of these results are doubtful; see the notes after them.", "values": {"mean_surface_energy_J_per_m2": null, "ionisation_energy_eV": null, "electron_affinity_eV": null}, "structure": {"cell": {"a": 6.601, "b": 12.344, "c": 6.428, "beta": 103.86}, "sites": [["Ag", "4a", 0, 0.0999, 0], ["Ag", "4a", 0.0319, 0.2621, 0.5146], ["Si", "4a", 0.4778, 0.0792, 0.4841], ["S", "4a", 0.1036, 0.4399, 0.3373], ["S", "4a", 0.1292, 0.282, 0.9156], ["S", "4a", 0.1543, 0.0806, 0.4098]], "relaxed_in": "r²SCAN", "starting_structure": "a calculated one from the Open Quantum Materials Database", "slab": {"atoms": 60, "thickness_A": 23.7, "surface_cell": {"a": 7.0, "b": 8.03, "gamma": 107.3}}}, "ground_state": {"method": "r²SCAN", "program": "dft", "energy_above_hull_meV_per_atom": 14, "magnetic_order": "none"}, "notes_on_the_results": {"notes": ["As cut, the slab has an electric field inside, from a polar cut or from charge that passes between its sides, and it wasn't relaxed. Another termination of this face needn't have one. Such a field tilts a slab's levels, and makes its energy depend on its thickness. So its figures are unreliable, and none is given as a value.", "The remaining notes are on the crystal's structure and ground state.", "Started from a learned potential's guess instead, DFT relaxes the crystal into another form, with space group Cc and 20.89 Å³ per atom, which is 10 meV per atom lower.", "Another structure of this formula, one from the Materials Project in space group P2_1/c, lies 11 meV per atom below the crystal."], "on_the_method": {"known_error": "None applies, since it gives no value."}}, "run_times": {"this_property": ["The learned potential PET-OMat, first guess at the structure, which DFT may not use (12 atoms): 9 s on 4 vCPUs (AMD EPYC).", "The learned potential PET-OMat, screening and relaxations of candidate slabs, 5 runs (at most 128 atoms): from 81 s (1 face) to 7.7 min (14 faces) on 16 vCPUs (AMD EPYC), summing to 15 min.", "r²SCAN single point, 17 runs: from 12 s (24 atoms, 36 k-points) to 5.1 min (120 atoms, 35 k-points, cell with vacuum) on 16 vCPUs, summing to 32 min.", "r²SCAN single point, 9 runs: from 18 s (12 atoms, 4×4×4 k-mesh) to 51 s (24 atoms, 16 k-points, cell with vacuum) on 4 vCPUs (Intel Xeon), summing to 4.8 min.", "r²SCAN relaxation in a fixed cell, 3 runs (9 k-points, cell with vacuum): from 25 s (24 atoms, 7 steps) to 41 s (36 atoms, 8 steps) on 16 vCPUs (Intel Xeon), summing to 93 s.", "r²SCAN single point with band energies (36 atoms, 16 k-points, bands at 20 k-points, cell with vacuum): 93 s on 16 vCPUs (Intel Xeon).", "r²SCAN single point with band energies, 2 runs (12 atoms, bands at 1 k-point): 19 s (36 k-points) and 21 s (30 k-points) on 4 vCPUs (Intel Xeon).", "HSE06 single point with band energies (12 atoms, 36 k-points, bands at 2 k-points): 24 s on 16 vCPUs (Intel Xeon).", "HSE06 single point (24 atoms, 4 k-points, cell with vacuum): 17 s on 16 vCPUs (Intel Xeon).", "Together these used 14 vCPU-hours.", "These runs were for 9 cuts of its faces together."]}}